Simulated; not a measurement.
{"reaction": "Co(allyl)(CO)3 → Co(CO)3 + allyl", "what": "Loss of allyl from (allyl)tricarbonylcobalt as a radical, in the gas", "ligands": {"allyl": "allyl", "CO": "carbonyl"}, "about": "Each species is calculated as one uncharged molecule in vacuum, in its lowest form found, whatever its form in a real solid, liquid or vapour. Molecules are chosen to fill series, and some have never been made.", "series": ["Loss of allyl from M(allyl)(CO)3 as a radical, in the gas"], "method": {"program": "The DFT code, in Gaussian basis sets, with all electrons and scalar relativity (X2C).", "structures": "Shapes, conformers and spins were searched with the learned potential OrbMol-v2. The lowest few of each spin were then relaxed in PBE0-D3(BJ), which also gave the harmonic vibrations. That used x2c-TZVPPall on C and H, and the energies' basis on other atoms.", "energies": "Single points on those structures, each with a search for lower electronic states, in x2c-TZVPPall (quadruple zeta from K on) with added diffuse functions, and with no counterpoise correction. Open shells are unrestricted, and so is a singlet where that lowers it. Each species has the spin that is lowest in ωB97M-V, which is the main method. ωB97M(2) is a double hybrid. Its second-order term can fail badly for a partly filled d shell, above all in the first row.", "CCSD(T)": "On restricted Hartree–Fock orbitals, in x2c-TZVPPall, plus MP2's change on going to x2c-QZVPPall with added diffuse functions. Hf to Hg instead have cc-pwCVTZ-PP and cc-pwCVQZ-PP, with core potentials. The valence is correlated, with any shells just under it, and the rest is frozen. It isn't extrapolated to a complete basis. Where CCSD(T)'s reference wasn't Hartree–Fock's lowest determinant, both runs of MP2 kept that reference, by maximum overlap. ", "thermal_terms": "An ideal gas at 1 bar, of rigid rotors with PBE0-D3(BJ)'s unscaled harmonic vibrations. The entropy of modes under about 100 cm⁻¹ is damped by Grimme's formula. Only one conformer counts, so entropies and free energies of floppy molecules are rough. All the methods share these terms, and the spin–orbit shift.", "charges_and_bond_orders": "Intrinsic charges and spin populations come from the DFT code's own form of intrinsic atomic orbitals, and bond orders are Wiberg–Mayer indices in similar orbitals.", "spin_orbit_coupling": "Only degenerate radicals' first-order lowering is counted, from their PBE0 orbitals, or for a free atom from the DFT code's built-in PBE atom."}, "check_against_measurements": "This reaction counts as unchecked, as the check had too few cases like it. On 30 measured transition metals' bond enthalpies (nearly all to F, Cl or methyl, and none of them to Zr or Hf), ωB97M-V is off by a mean of 18 kJ/mol (4.8%), and passes the marks that were set beforehand.", "check_of_the_search": "Of 139 random reactions that were searched again, with 2.5 times the effort and other random starts, 0 of 263 species and 2 of 32 saddles came out over 4 kJ/mol lower. The largest fall in a barrier was 41 kJ/mol (13%). The reaction enthalpies moved by a mean of 0.1 kJ/mol (0.04%). That leaves out 1 whose repeat hadn't ended.", "doubts": ["Some of these results are doubtful; see the notes after them."], "products_less_reactants": {"enthalpy_at_298_K_kJ_per_mol": {"ωB97M-V": 208.6, "PBE0-D3(BJ)": 205.0, "r²SCAN-D4": 236.2, "ωB97M(2)": 382.3, "CCSD(T)": 276.9}, "agreement": "The 5 values agree on its sign. They span 177 kJ/mol, or 85% of ωB97M-V's.", "its_parts_kJ_per_mol": {"ωB97M-V electronic energy": 223.3, "spin–orbit shift": 0.0, "PBE0-D3(BJ) zero-point energy": -19.1, "heating to 298 K": 4.5}, "PBE0-D3(BJ)_entropy_at_298_K_J_per_mol_K": 193, "ωB97M-V_Gibbs_energy_at_1_bar_kJ_per_mol": {"298 K": 151, "500 K": 111, "700 K": 71}, "D3(BJ)_dispersion's_part_of_PBE0's_value_kJ_per_mol": 16.7}, "the_broken_bond_in_PBE0-D3(BJ)": {"ligand": "allyl", "binds": "by 3 of its 3 possible donor atoms", "distances_Å": {"Co–C": [1.987, 2.069, 2.07]}, "sum_of_those_bonds'_orders": 1.12, "ligand's_intrinsic_charge_e": -0.24, "ligand's_Bader_charge_e": -0.12, "electronic_energy_to_part_the_unrelaxed_fragments_kJ_per_mol": 325, "their_relaxation_afterwards_kJ_per_mol": {"the rest": -58, "the ligand": -46}}, "ceilings_on_the_rate": {"method": "A rough ceiling, as no path was searched: the equilibrium constant, times the rate at which the two products would rejoin if every collision of hard spheres 5 Å across did so, and at most kT/h. A barrier to rejoining, a change of spin or the need to line up makes the real rate lower, perhaps by powers of ten. It's the forward rate alone, in the high-pressure limit, so a small molecule at a reactor's pressure can be far slower, and a surface far faster. The rates aren't checked against measurements, and an error of 10 kJ/mol changes one 8-fold at 300 °C. The methods share their entropies, whose error can be tenfold too, and isn't in the spread.", "200 °C": {"log10_of_the_rate_per_s": {"ωB97M-V": -3.0, "PBE0-D3(BJ)": -2.6, "r²SCAN-D4": -6.0, "ωB97M(2)": -22.2, "CCSD(T)": -10.5}, "spread_across_methods_in_powers_of_ten": 19.6, "in_ωB97M-V": {"set_by": "the products' parting", "ΔH_kJ_per_mol": 208, "log10_of_the_prefactor_of_exp(−ΔH/RT)_per_s": 20.0}}, "300 °C": {"log10_of_the_rate_per_s": {"ωB97M-V": 1.0, "PBE0-D3(BJ)": 1.4, "r²SCAN-D4": -1.5, "ωB97M(2)": -14.8, "CCSD(T)": -5.2}, "spread_across_methods_in_powers_of_ten": 16.2, "in_ωB97M-V": {"set_by": "the products' parting", "ΔH_kJ_per_mol": 208, "log10_of_the_prefactor_of_exp(−ΔH/RT)_per_s": 20.0}}, "400 °C": {"log10_of_the_rate_per_s": {"ωB97M-V": 3.8, "PBE0-D3(BJ)": 4.1, "r²SCAN-D4": 1.7, "ωB97M(2)": -9.6, "CCSD(T)": -1.5}, "spread_across_methods_in_powers_of_ten": 13.8, "in_ωB97M-V": {"set_by": "the products' parting", "ΔH_kJ_per_mol": 207, "log10_of_the_prefactor_of_exp(−ΔH/RT)_per_s": 19.9}}}, "species": [{"species": "Co(allyl)(CO)3", "name": "(allyl)tricarbonylcobalt", "formula": "C6H5CoO3", "spin": "singlet", "spins_tried": ["singlet", "triplet"], "starts_relaxed": {"by the learned potential": 30, "by DFT, until clearly higher": 2}, "in_PBE0-D3(BJ)": {"bonds_to_the_centre": [{"ligand": "allyl", "count": 1, "binds": "by 3 of its 3 possible donor atoms", "distances_Å": {"Co–C": [1.987, 2.069, 2.07]}, "sum_of_those_bonds'_orders": 1.12, "ligand's_intrinsic_charge_e": -0.24}, {"ligand": "CO", "count": 2, "distances_Å": {"Co–C": 1.755}, "bond_order": 0.78, "relaxed_force_constant_N_per_m": 296, "ligand's_intrinsic_charge_e": -0.14}, {"ligand": "CO", "count": 1, "distances_Å": {"Co–C": 1.797}, "bond_order": 0.64, "relaxed_force_constant_N_per_m": 248, "ligand's_intrinsic_charge_e": -0.16}], "angles_degrees": {"C–Co–C": [96, 107], "C–Co–allyl": [109, 118]}, "centre's_charge_e": {"intrinsic": 0.68, "Bader": 0.58}, "dipole_moment_D": 2.04, "highest_filled_level_eV": -6.67, "orbital_gap_eV": 5.75, "zero_point_energy_kJ_per_mol": 255.3, "entropy_at_298_K_J_per_mol_K": 425, "strongest_harmonic_infrared_bands_[cm⁻¹,km/mol]": [[560, 91], [602, 69], [624, 37], [2111, 1937], [2166, 526]], "atoms_Å": "Co 0.000 0.000 0.000; C -1.640 -1.255 0.131; C -1.523 -0.373 1.221; C -1.565 1.000 0.913; H -1.487 -2.316 0.284; H -2.296 -1.002 -0.693; H -1.222 -0.722 2.201; H -2.217 1.351 0.122; H -1.351 1.727 1.686; C 1.150 1.079 0.770; O 1.874 1.801 1.271; C -0.239 0.590 -1.681; O -0.358 0.964 -2.748; C 1.068 -1.390 -0.088; O 1.737 -2.308 -0.159"}}, {"species": "Co(CO)3", "name": "tricarbonylcobalt", "formula": "C3CoO3", "spin": "doublet", "⟨S²⟩_in_ωB97M-V": 0.805, "starts_relaxed": {"by the learned potential": 16, "by DFT, until clearly higher": 5}, "in_PBE0-D3(BJ)": {"bonds_to_the_centre": [{"ligand": "CO", "count": 3, "distances_Å": {"Co–C": 1.806}, "bond_order": 0.74, "relaxed_force_constant_N_per_m": 245, "ligand's_intrinsic_charge_e": -0.21}], "angles_degrees": {"C–Co–C": [120]}, "centre's_charge_e": {"intrinsic": 0.63, "Bader": 0.65}, "centre's_intrinsic_spin_population": 1.31, "dipole_moment_D": 0.0, "highest_filled_level_eV": -6.58, "orbital_gap_eV": 3.7, "zero_point_energy_kJ_per_mol": 62.4, "entropy_at_298_K_J_per_mol_K": 361, "strongest_harmonic_infrared_bands_[cm⁻¹,km/mol]": [[486, 148], [498, 3], [523, 84], [2099, 3014]], "atoms_Å": "Co 0.000 0.000 0.000; C 0.825 -1.053 -1.214; O 1.346 -1.716 -1.978; C 0.044 1.796 -0.185; O 0.071 2.928 -0.302; C -0.869 -0.743 1.398; O -1.418 -1.211 2.278"}}, {"species": "allyl", "name": "allyl radical", "formula": "C3H5", "smiles": "[CH2]C=C", "spin": "doublet", "⟨S²⟩_in_ωB97M-V": 0.783}], "notes_on_the_results": {"doubts": ["ωB97M-V's reaction energy is 68 kJ/mol below CCSD(T)'s 291 (both electronic), so the main value is unsure.", "The reaction energy by ωB97M(2) lies 146 kJ/mol outside the range of ωB97M-V, PBE0-D3(BJ) and r²SCAN-D4. Either side may be wrong, as where one determinant describes a species badly.", "CCSD(T) is unsure for Co(allyl)(CO)3, whose T1 diagnostic is 0.050.", "The DFT code warned of allyl in CCSD(T) (reference not lowest), so that method's value is less sure."]}, "run_times": ["search over shapes, conformers and spins, with the learned potential OrbMol-v2, 3 runs (7 to 15 atoms): 24 to 140 s each on 4 vCPUs (AMD EPYC).", "PBE0-D3(BJ) relaxations and vibrations, in the DFT code (15 atoms): 331 s on 8 vCPUs (AMD EPYC).", "single points in four functionals, with PBE0's charges and bond orders, in the DFT code (15 atoms): 331 s on 8 vCPUs (AMD EPYC).", "PBE0-D3(BJ) relaxations and vibrations, in the DFT code, 2 runs (7 to 8 atoms): 36 to 763 s each on 4 vCPUs (AMD EPYC).", "single points in four functionals, with PBE0's charges and bond orders, in the DFT code, 2 runs (7 to 8 atoms): 14 to 108 s each on 4 vCPUs (AMD EPYC).", "CCSD(T) in a triple-zeta basis, and MP2 in a quadruple-zeta one, in the DFT code, 2 runs (7 to 15 atoms): 786 to 1,082 s each on 16 vCPUs (AMD EPYC).", "CCSD(T) in a triple-zeta basis, and MP2 in a quadruple-zeta one, in the DFT code, in which at least one calculation stopped for want of memory (7 atoms): 289 s on 8 vCPUs (AMD EPYC).", "CCSD(T) in a triple-zeta basis, and MP2 in a quadruple-zeta one, in the DFT code, 2 runs (8 atoms): 27 to 34 s each on 8 vCPUs (AMD EPYC).", "PBE0-D3(BJ) single points of the two unrelaxed fragments, in the DFT code (7 atoms): 19 s on 4 vCPUs (AMD EPYC)."]}